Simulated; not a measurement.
{"title": "Infrared bands before and after a step. H* + H* → H₂(g), at the two atoms of one dimer (Ge–H and Ge–H) on Si(001)-2×1", "sort": "recombinative desorption", "process": "epitaxy on Si from the vapour, or its doping, pretreatment or contamination", "equation": "H* + H* → H₂(g)", "surface": "Si(001)-2×1: rows of dimers, eight to a cell. It is clean but for the reacting site. The site is the two atoms of one dimer (Ge and Ge), which each bear H. In the equation, * marks a group on the surface.", "series": [{"series": "recombinative desorption, as the site's atoms change (reaction: H* + H* → H₂(g); crystal: Si; face: (001)-2×1; cover of the other sites: none; site: the two atoms of one dimer)", "what_changes": "the site's atoms", "here": "at the two atoms of one dimer (Ge–H and Ge–H)"}, {"series": "recombinative desorption, as the reaction changes (crystal: Si; face: (001)-2×1; cover of the other sites: none; site: the two atoms of one dimer; site's atoms: Ge and Ge)", "what_changes": "the reaction", "here": "H* + H* → H₂(g), at the two atoms of one dimer (Ge–H and Ge–H)"}, {"series": "recombinative desorption, as the crystal changes (reaction: H* + H* → H₂(g); face: (001)-2×1; cover of the other sites: none; strain: that of growth on Si; at the two atoms of one dimer (Ge–H and Ge–H))", "what_changes": "the crystal", "here": "Si"}, {"series": "recombinative desorption, as the face changes (reaction: H* + H* → H₂(g); crystal: Si; cover of the other sites: none; site's atoms: Ge and Ge)", "what_changes": "the face", "here": "(001)-2×1, at the two atoms of one dimer (Ge–H and Ge–H)"}, {"series": "recombinative desorption, as the cover of the other sites changes (reaction: H* + H* → H₂(g); crystal: Si; face: (001)-2×1; at the two atoms of one dimer (Ge–H and Ge–H))", "what_changes": "the cover of the other sites", "here": "none"}, {"series": "recombinative desorption, as the site changes (reaction: H* + H* → H₂(g); crystal: Si; face: (001)-2×1; cover of the other sites: none; site's atoms: Ge and Ge)", "what_changes": "the site", "here": "at the two atoms of one dimer (Ge–H and Ge–H)"}], "method": {"structures": "The slab has 7 atomic layers, and was built at the bulk's r²SCAN+rVV10 lattice constants. Its lowest two layers are held, as is the underside's ending of H. The top's reconstruction and cover were chosen, and weren't tested against others. A learned potential (or in a few steps a rule) proposed the step's product, and r²SCAN+rVV10 in our DFT code relaxed it and the surface before the step. Lower forms may exist. The periodic cell is 15.37 by 15.37 Å at 90°, with about 10 Å of vacuum along z. For this record each method relaxed all but the 64 held atoms again, in that same cell, by our quasi-Newton optimiser on VASP's forces, to 0.015 eV/Å unless a doubt says otherwise.", "dft": "Plane-wave PAW DFT in VASP 6.6.1, with a cutoff of 520 eV, the single k-point (0.25, 0.25), Gaussian smearing of 0.02 eV, a dipole correction, and no spin unless a note says so. A value is r²SCAN+rVV10's unless it names another method.", "vibrations": "Each method's force constants are from central differences of its forces, at ±0.03 Å, or ±0.015 Å for an H on C, N, O, F or another H. Only the atoms whose positions are listed move: the added and the reacting groups, some other groups whose bond to H the step stretches, shortens or turns, and some of the atoms that hold them. The others are held in place, and atoms that a translation of the slab relates share their constants.", "bands": "A band gathers nearby modes with one assignment, and gives their summed intensity and their mean wavenumber, weighted by the intensities of r²SCAN+rVV10's modes. Another method's modes, and those with every moving H replaced by D, are matched by overlap, and left out where that is poor. Modes under 300 cm⁻¹ aren't given, nor the slab's own, nor most that are dark because like groups move out of phase. A band's coupling is the kinetic energy that the held neighbours would have as free masses, as a share of its own. It's stated from 4%, where the band is less sure, and the band is left out from 8%, or from 30% for a ligand's own motion. Some that are given still lie among the slab's own phonons, and would mix with them.", "assignments": "Our code makes the assignments, by each bond's share of the potential energy and the bends' kinetic energies. Shares are rough for bends, and for bonds in a ring or a bridge, so a name with a share under half is unsure too. “On” lists a group's bonded neighbours, and a dash says nothing of a bond's order. A force constant is the Cartesian one between the bond's two atoms, along the bond, and not a valence one.", "intensities": "An intensity is the usual double-harmonic one, per mole of cells, for only the named directions of the field. The normal one is from the slope of the whole cell's dipole, so it includes the slab's screening, and is that for a field in the vacuum. That slope is found from the forces in fields of ±0.1 V/Å. The in-plane one sums both directions, from PBEsol's Born charges by perturbation theory, with no dipole correction. These are rough on so few k-points, and what their sum misses zero by is taken off the slab's own heavy atoms. ", "anharmonicity": "“With anharmonicity” is an estimate for stretches of H, which takes each bond as a Morse oscillator whose exponent is from DFT's forces at ±0.06 Å, with one exponent for all of a carbon's H. It's rough for hydrogen-bonded groups."}, "known_errors": ["Against 31 measured bands of groups on semiconductors, r²SCAN+rVV10's wavenumbers (with anharmonicity for stretches of H, and otherwise harmonic) are a median 0.6% off, or 12 cm⁻¹, with 12 too high. 30 are within 6%, and the worst is 7% off. Of 23 differences of 20 cm⁻¹ or more between like bands, 23 have the right sign, and their median error is 30%. That passed our marks, which were a median of 2.5%, nine in ten within 6%, four signs in five, and differences to 50%.", "Intensities weren't checked on surfaces. In 21 measured bands of 8 small gases, r²SCAN+rVV10's are a median 18% off, and lie between 0.7 and 1.6 times the measured ones, which are themselves unsure by 10 to 20%.", "On 10 structures, letting one more shell of atoms move moved the bands above 1200 cm⁻¹ by a median of under 0.1% (at most 0.9%), and moved or split the lower ones by a median 0.7% (at most 7.4%). The former's intensities of over 10 km/mol changed by a median of under 1% (at most 87%).", "On 10 structures, a cutoff of 800 eV with finer grids (or on a metal a finer k-mesh and semicore shells) moved the bands above 1200 cm⁻¹ by a median 0.4% (at most 0.9%), and moved or split the lower ones by a median 0.2% (at most 2.1%). The former's intensities of over 10 km/mol changed by a median 3% (at most 25%).", "Wavenumbers are unscaled, and are for this one structure at rest, with its periodic images moving in phase. Overtones, Fermi resonances, line widths, temperature, other conformers and sites, and coupling to groups that are held are all left out."], "before_the_step": {"moving_atoms": "Ge₂H₂", "modes_given": "6 of 12", "bands": [{"assignment": "Ge–H stretch of GeH on Ge and two Si", "at": "Ge11 Ge12", "modes": 2, "harmonic_per_cm": {"r²SCAN+rVV10": 2079, "rev-vdW-DF2": 1985, "PBEsol": 2014}, "range_per_cm": [2074, 2082], "with_anharmonicity_per_cm": 1998, "harmonic_with_D_per_cm": 1480, "normal_intensity_km_per_mol": {"r²SCAN+rVV10": 42, "rev-vdW-DF2": 41, "PBEsol": 34}, "in_plane_intensity_km_per_mol": {"PBEsol": 78}, "bond_Å": {"r²SCAN+rVV10": 1.537, "rev-vdW-DF2": 1.553, "PBEsol": 1.546}, "force_constant_eV_per_Å2": 15.3}, {"assignment": "bend of GeH on Ge and two Si", "at": "Ge11 Ge12", "modes": 4, "harmonic_per_cm": {"r²SCAN+rVV10": 571, "rev-vdW-DF2": 543, "PBEsol": 543}, "range_per_cm": [539, 574], "harmonic_with_D_per_cm": 407, "normal_intensity_km_per_mol": {"r²SCAN+rVV10": 0.1, "rev-vdW-DF2": 0.1, "PBEsol": 0.1}, "in_plane_intensity_km_per_mol": {"PBEsol": 1400}}], "agreement": "rev-vdW-DF2's wavenumbers lie a mean 4.7% below r²SCAN+rVV10's. PBEsol's wavenumbers lie a mean 4.0% below r²SCAN+rVV10's.", "positions_Å": "Ge11 8.29 7.69 13.76; Ge12 10.77 7.69 13.80; H145 7.78 7.69 15.21; H146 11.39 7.69 15.21"}, "difference_spectrum": {"about": "r²SCAN+rVV10's harmonic spectrum of the moving groups alone, after the step less before, for a field along the normal, with Gaussian lines 20 cm⁻¹ wide at half height. These are its largest peaks above 950 cm⁻¹ that come from the bands given, each as the km/mol of one line of the same height. A band that only shifts makes a loss beside a gain, though one of the two can be too low or too weak to be listed. Gases aren't included. Nor are any groups that were held, whose intensities can change by as much or more, as an adsorbate screens or turns them.", "peaks": [{"per_cm": 2082, "loss": 40, "mostly": "Ge–H stretch of GeH on Ge and two Si"}]}, "notes": ["No bands were calculated after the step, where the reacting site has only bare atoms."], "run_times": ["r²SCAN+rVV10 relaxation in VASP, after a rough warm-up in PBEsol (146 atoms): 1,689 s on 32 vCPUs (Intel Xeon).", "r²SCAN+rVV10 force constants and dipole derivatives by finite differences in VASP, after a rough warm-up in PBEsol (146 atoms): 9,573 s on 32 vCPUs (AMD EPYC).", "r²SCAN+rVV10 forces in two fields along the normal in VASP, after a rough warm-up in PBEsol (146 atoms): 824 s on 32 vCPUs (AMD EPYC).", "rev-vdW-DF2 relaxation in VASP, after a rough warm-up in PBEsol (146 atoms): 1,570 s on 16 vCPUs (Intel Xeon).", "rev-vdW-DF2 force constants and dipole derivatives by finite differences in VASP, after a rough warm-up in PBEsol (146 atoms): 9,838 s on 16 vCPUs (AMD EPYC).", "rev-vdW-DF2 forces in two fields along the normal in VASP, after a rough warm-up in PBEsol (146 atoms): 1,157 s on 16 vCPUs (AMD EPYC).", "PBEsol relaxation in VASP, after a rough warm-up in PBEsol (146 atoms): 651 s on 16 vCPUs (AMD EPYC).", "PBEsol force constants and dipole derivatives by finite differences in VASP, after a rough warm-up in PBEsol (146 atoms): 6,038 s on 16 vCPUs (AMD EPYC).", "PBEsol Born charges by perturbation theory in VASP, after a rough warm-up in PBEsol (146 atoms): 1,674 s on 16 vCPUs (AMD EPYC).", "PBEsol forces in two fields along the normal in VASP, after a rough warm-up in PBEsol (146 atoms): 994 s on 16 vCPUs (AMD EPYC)."]}